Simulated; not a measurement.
{"fragment": "Al(Me-amd)", "formula": "AlC4H9N2", "abbreviations": {"Me-amd": "N,N'-dimethylacetamidinate, C4H9N2"}, "face": "RhAl(110)", "about": "Part of a network of reactions for the thermal atomic layer deposition of RhAl on itself. The slab was cut from the crystal at rev-vdW-DF2's lattice (a = 2.990 Å), and is 6.4 Å thick, with its lowest 50% of atoms held and Al and Rh outermost. In rev-vdW-DF2 it had the lowest surface energy of 8 endings of 5 low-index faces that aren't polar, each in its smallest cell, at chemical potentials midway between those of the film's equilibria with its two neighbouring solids. In rev-vdW-DF2's tests of this slab with Cl, CO and an adatom, a finer k-mesh than the energies' moved an energy of adsorption by up to 0.04 eV (2.3%), a wider cell (where the site was the same) by 0.009 eV (0.5%), and more held layers by 0.06 eV (3.7%), where the percentages are of those energies' mean size.", "method": "Plane-wave PAW DFT. rev-vdW-DF2 made the structures and vibrations, from starts that learned potentials proposed, and r²SCAN+rVV10, optB88-vdW and RPBE are single points on those structures. optB88-vdW is close kin to rev-vdW-DF2, so their agreement shows little, and RPBE has no dispersion, so it binds large fragments too weakly. A star marks what is adsorbed. Each fragment is alone in its cell on a clean face, where a film that grows is crowded and rough. Energies are electronic, with no zero-point energy unless they say so. The slab is Al32Rh32, with its lowest 32 atoms held, in a cell of 1.01 nm² by 25 Å, with a dipole correction. Its k-mesh is 2×2 shifted for structures and 3×3 for energies, which are extrapolated from a Gaussian smearing of 0.2 eV. Each energy had a search for lower electronic states. rev-vdW-DF2's also tested for a magnet, and the other methods have spin only where it found one. Free molecules and solids were relaxed in rev-vdW-DF2 too, in cells and meshes of their own, and each method has one cutoff for them and the slab. Atoms count as bonded within 1.22 times the sum of their covalent radii plus 0.1 Å, and hollows of different stacking aren't told apart. Wavenumbers are with the slab held still, so by the reduced mass the stretch of a bond to one of its atoms is too low, by up to about half where that atom is much the lighter.", "search": "The learned potential PET-MAD relaxed 112 starts, which were made by docking it at random sites. It then tried 96 changes to the lowest. Another learned potential relaxed 144 more starts. DFT relaxed 3 of the proposed structures.", "known_errors": ["Against 9 binding energies of H, O and small molecules on Ru, Rh and Ir, derived from measurements, the mean absolute error was 0.33 eV (29% of the mean size) in rev-vdW-DF2, 0.49 (43%) in r²SCAN+rVV10, 0.33 (29%) in optB88-vdW and 0.29 (25%) in RPBE. In rev-vdW-DF2, all of them were too strong. RPBE's error is mostly that of NH₃ and two alkanes, which it binds too weakly or not at all. In rev-vdW-DF2, 7 differences between them of over 0.2 eV (0.61 on average) were 25% off, and 100% had the right sign. So rev-vdW-DF2 missed our pass mark (0.2 eV and 25%, with differences under 50% off and 85% right in sign). Trends between faces are barely tested. No measured case had a halogen, a precursor or a large ligand, or was on Mo or a compound.", "In all 26 whole reactions that were checked against tabulated enthalpies (of metal halides, carbonyls and RuO₄), all four methods put the way from the gaseous precursor to the film too far uphill, by a mean 1.6 to 1.9 eV a molecule (47% to 57% of the mean size). Their spread doesn't show this error, and how it's shared among the steps is unknown.", "A random 75 early fragments were searched again, about three times as hard and from another seed. In rev-vdW-DF2 that found a state over 0.1 eV lower (3% of a mean formation energy) in 6 of them, by at most 0.8 eV. The larger ones among them had had about 50 to 65 starts on PET-MAD, where later ones have 112."], "formation_energy_eV": {"reaction": "Al(solid) + 4 CH4(g) + 2 NH3(g) → Al(Me-amd)* + 6.5 H2(g)", "rev-vdW-DF2": 1.61, "r²SCAN+rVV10": 2.03, "optB88-vdW": 1.39, "RPBE": 3.12, "range": "1.73 eV, 85% of their mean size (0.64 eV without RPBE)", "signs": "agree"}, "in_rev-vdW-DF2": {"bonded": "Al to 2 Al and 2 Rh", "bonds_to_the_slab_Å": {"Al1–Rh(s)": [2.48, 2.48], "Al1–Al(s)": [2.93, 2.93]}, "own_bonds_Å": {"Al1–N6": 1.93, "C2–N6": 1.45, "Al1–C7": 2.36, "N6–C7": 1.34, "C7–C8": 1.5, "Al1–N12": 1.93, "C7–N12": 1.34, "N12–C13": 1.44}, "bader_charge_e": 1.13, "bader_charges_e": {"Al1": 1.99, "C2": 0.37, "N6": -1.37, "C7": 0.98, "C8": 0.02, "N12": -1.37, "C13": 0.37}, "work_function_eV": {"clean": 5.05, "with_it": 3.49}, "d_band_centre_of_the_bonded_atoms_when_clean_eV": -1.61, "largest_move_of_a_slab_atom_Å": 0.1, "wavenumbers_cm-1": "17 34 39 54 77 88 102 107 130 149 188 201 254 273 321 505 554 577 584 797 933 1010 1063 1087 1106 1126 1139 1253 1347 1385 1405 1421 1425 1440 1441 1445 1446 1494 1513 2890 2896 2934 2942 2952 2998 2998 3007 3057", "structure_Å": "Al1 0.00 0.00 1.89; C2 1.98 -1.46 3.97; H3 2.53 -1.84 3.11; H4 2.68 -0.88 4.59; H5 1.63 -2.32 4.56; N6 0.88 -0.65 3.48; C7 -0.02 -0.02 4.24; C8 -0.07 -0.03 5.74; H9 -0.97 -0.55 6.08; H10 -0.12 1.00 6.12; H11 0.81 -0.53 6.17; N12 -0.91 0.63 3.47; C13 -2.02 1.40 3.97; H14 -2.71 0.80 4.59; H15 -1.68 2.27 4.57; H16 -2.59 1.79 3.12; Al(s) 1.78 -1.25 -0.08; Al(s) -1.77 1.25 -0.08; Rh(s) 0.85 1.20 -0.11; Rh(s) -0.84 -1.20 -0.12"}, "run_times": ["a search for a fragment's poses with the learned potential PET-MAD (80 atoms): 803 s on 16 vCPUs (Intel Xeon).", "relaxations with a learned potential, and not DFT (80 atoms): 43 s on one shared H100.", "rev-vdW-DF2 relaxation of a slab, 4 runs (64 to 80 atoms): 21 to 366 s each on 16 vCPUs (AMD EPYC, Intel Xeon).", "rev-vdW-DF2 single point on a slab, with a search for lower electronic states, 3 runs (64 to 80 atoms): 12 to 401 s each on 16 vCPUs (AMD EPYC, Intel Xeon).", "r²SCAN+rVV10 single point on a slab, with a search for lower electronic states, 2 runs (64 to 80 atoms): 72 to 117 s each on 16 vCPUs (AMD EPYC).", "optB88-vdW single point on a slab, with a search for lower electronic states, 2 runs (64 to 80 atoms): 21 to 61 s each on 16 vCPUs (AMD EPYC, Intel Xeon).", "RPBE single point on a slab, with a search for lower electronic states, 2 runs (64 to 80 atoms): 18 to 37 s each on 16 vCPUs (AMD EPYC, Intel Xeon).", "rev-vdW-DF2 force constants of an adsorbate by finite differences in the DFT code, 3 runs (80 atoms): 273 to 763 s each on 16 vCPUs (AMD EPYC, Intel Xeon)."]}